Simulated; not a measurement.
{"formula": "ZrGeTe3", "space_group": "Pnma", "property": "Bader charges", "method": {"name": "r²SCAN+rVV10, with Bader's analysis of the density", "program": "our DFT code", "known_error": "In our tests on over 100 crystals, our DFT code's and VASP's mean charges of an element differed by 0.01 e in the median, and by about 0.3 e at most, in perchlorates, where our DFT code's match a calculation with all the electrons."}, "notes": ["Sites are numbered by element in the order of the structure's list, and are given only where an element's atoms differ by 0.05 e or more.", "A Bader charge is not an oxidation state: in a salt it's usually smaller, and in an alloy it also counts how the atoms share the space.", "Our own script averages the atoms' charges, and gives any maximum of the density on a bond between two like atoms of a non-metal or metalloid to those atoms.", "The values leave out spin–orbit coupling.", "The remaining notes are on the crystal's structure and ground state.", "The ground state's band edges weren't searched for again with spin–orbit coupling, so its gap with that may be too wide. The ground state's two gaps alone don't show whether spin–orbit coupling has inverted the bands.", "With spin–orbit coupling a gap in r²SCAN+rVV10 is usually too narrow, unless the bands are inverted, so it needn't be nearer the real one than the gap without."], "caution": "The crystal's structure or ground state is in some doubt; see the notes after the results.", "structure": {"cell": {"a": 10.487, "b": 4.021, "c": 15.074}, "sites": [["Zr", "4c", 0.1566, 0.25, 0.0412], ["Ge", "4c", 0.0692, 0.25, 0.6393], ["Te", "4c", 0.0077, 0.25, 0.8802], ["Te", "4c", 0.1697, 0.25, 0.4696], ["Te", "4c", 0.2842, 0.25, 0.2113]], "relaxed_in": "r²SCAN+rVV10", "starting_structure": "a calculated one from the Alexandria database"}, "values": {"mean_charges_e": {"Zr": 1.77, "Ge": 0.43, "Te": -0.73}, "charges_of_unlike_sites_e": {"Te1": -0.93, "Te2": -0.74, "Te3": -0.53}, "mean_basin_volumes_Å3": {"Zr": 15.0, "Ge": 24.9, "Te": 39.7}}, "ground_state": {"method": "r²SCAN+rVV10", "program": "our DFT code", "energy_above_hull_meV_per_atom": 57, "magnetic_order": "none"}, "notes_on_the_results": {"notes": ["The remaining notes are on the crystal's structure and ground state.", "In r²SCAN+rVV10, a gap as narrow as this crystal's is often half the real one, or less."]}, "run_times": {"this_property": ["Our DFT code, r²SCAN+rVV10 single point with Bader charges (20 atoms, 60 k-points): 25 s on 16 vCPUs (AMD EPYC)."]}}